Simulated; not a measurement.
{"formula": "BaAg2SiTe3Se", "space_group": "P1", "property": "piezoelectric response", "method": {"name": "r²SCAN+rVV10, from the Berry phases and stresses of strained cells, the Born charges and the vibrations at Γ, at 0 K, with the response to a field in r²SCAN", "program": "dft", "known_error": "In our tests of r²SCAN on three crystals like wurtzite, d₃₃ was 2 to 20% from the measured one, and a soft crystal's coefficients, or those whose electrons' and atoms' parts largely cancel, can be much further off."}, "notes": ["The coefficients are the independent ones of one domain, in Voigt's notation, with x along a and y in the plane of a and b. e is for a held strain, and d for a free crystal. Both change sign in the inverted crystal.", "The values leave out spin–orbit coupling.", "The remaining notes are on the crystal's structure and ground state.", "The ground state's two gaps alone don't show whether spin–orbit coupling has inverted the bands.", "r²SCAN+rVV10 puts Cu's and Ag's filled d levels too high, so such a compound's gap is typically 0.6 to 1.1 eV too narrow, and can close."], "caution": "Some of these results are doubtful; see the notes after them.", "structure": {"cell": {"a": 6.683, "b": 6.828, "c": 6.852, "alpha": 112.75, "beta": 113.96, "gamma": 100.95}, "sites": [["Ag", "1a", 0, 0, 0], ["Ag", "1a", 0.3298, 0.3334, 0.959], ["Ba", "1a", 0.1504, 0.6768, 0.4561], ["Si", "1a", 0.6837, 0.1622, 0.4627], ["Te", "1a", 0.3242, 0.8071, 0.0724], ["Te", "1a", 0.6249, 0.5151, 0.4632], ["Te", "1a", 0.6971, 0.1958, 0.8477], ["Se", "1a", 0.0277, 0.1531, 0.4764]], "relaxed_in": "r²SCAN+rVV10", "starting_structure": "a calculated one from the Open Quantum Materials Database"}, "values": {"largest_longitudinal_e_C_per_m2": null, "largest_longitudinal_d_pC_per_N": null, "largest_shear_d_pC_per_N": null, "size_of_hydrostatic_d_pC_per_N": null, "largest_longitudinal_g_mV_m_per_N": null, "largest_thickness_coupling_k2_percent": null, "largest_shear_thickness_coupling_k2_percent": null, "largest_clamped_film_e31f_C_per_m2": null, "largest_harvesting_figure_GPa": null, "e_C_per_m2": null, "d_pC_per_N": null}, "ground_state": {"method": "r²SCAN+rVV10", "program": "dft", "energy_above_hull_meV_per_atom": 35, "magnetic_order": "none"}, "notes_on_the_results": {"notes": ["The numbers that follow are only as calculated, and are too unsure to count as results. In r²SCAN+rVV10 the least direct gap is only 0.15 eV, under our limit of 0.3 eV, below which the response to a field may not be converged. A small error in the forces would change the coefficients e by more than a quarter, mostly through the vibration at 16 cm⁻¹. That vibration's kinetic energy is 70% Ag, 19% Te and 11% Ba.", "Piezoelectric stress coefficients, with x along a and y in the plane of a and b: e₁₁ = 0.19, e₁₂ = 0.03, e₁₃ = 0.10, e₁₄ = 0.03, e₁₅ = 0.03, e₁₆ = −0.15, e₂₁ = −0.20, e₂₂ = 0.47, e₂₃ = 0.17, e₂₄ = 0.00, e₂₅ = −0.07, e₂₆ = 0.05, e₃₁ = −0.29, e₃₂ = 0.48, e₃₃ = 0.44, e₃₄ = 0.14, e₃₅ = −0.14 and e₃₆ = −0.01 C/m².", "Elastic constants, with the atoms free and no field: C₁₁ = 49.7, C₁₂ = 29.0, C₁₃ = 23.7, C₂₂ = 44.2, C₂₃ = 26.1, C₃₃ = 67.1, C₄₄ = 14.2, C₅₅ = 12.8 and C₆₆ = 15.9 GPa, among others.", "The longitudinal e is largest in size along (x, y, z) = (0.00, 0.75, 0.66), at +0.65 C/m². Of that, +0.05 comes from the electrons with the atoms held, and +0.60 from the atoms' shifts, to which the vibration at 16 cm⁻¹ (70% Ag, 19% Te and 11% Ba, by kinetic energy) gives +0.56.", "The coupling k² of a plate's longitudinal thickness vibration is too unsure to count as a result, since a strain or a vibration is so soft that a small error in its stiffness would change it by more than a quarter. A shear thickness vibration's k² is too unsure to count as a result, since a small error in the forces would change it by more than a quarter.", "A clamped film's transverse coefficient e₃₁,f is too unsure to count as a result, since a small error in the forces would change it by more than a quarter.", "The strain coefficients d are too unsure to count one by one, since together they would change by more than a quarter with C₁₁, C₂₂, … C₆₆ each 1 GPa stiffer and the vibrations stiffer by their likely error. Most of that change comes from the vibrations, the lowest of which is at 16 cm⁻¹. So stiffened, the largest longitudinal d would be 16.6 pC/N, a plate's largest voltage coefficient g would be 110 mV m/N and the largest shear coefficient would be 29.5 pC/N. The hydrostatic coefficient is too unsure to count as a result, since a small error in the forces would change it by more than a quarter.", "Those oversensitive figures came out as follows: the longitudinal k² 5.1%, the shear k² 10.9%, e₃₁,f 0.88 C/m², e₃₁,f²/ε 3.5 GPa, the largest longitudinal d 29.7 pC/N, a plate's largest g 151.4 mV m/N, the largest shear coefficient 48.9 pC/N and the hydrostatic coefficient 13.7 pC/N."]}, "run_times": {"this_property": ["r²SCAN+rVV10 finite-difference Γ-point phonons with their ground state, 2 runs (8 atoms): 4.0 min (180 k-points) and 27 min (648 k-points) on 16 vCPUs.", "r²SCAN DFPT permittivity and Born charges with their ground state (8 atoms, 180 k-points, further k-points of its own for the field's response): 2.7 min on 16 vCPUs (AMD EPYC).", "r²SCAN+rVV10 single point with Berry-phase polarisation, 13 runs (8 atoms, 7×7×7 k-mesh): 16 to 57 s each on 16 vCPUs, summing to 6.2 min.", "Together these used 11 vCPU-hours."]}}